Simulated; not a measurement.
{"formula": "Sr7CaTi8O24", "space_group": "Pm-3m", "property": "Bader charges", "method": {"name": "r²SCAN, with Bader's analysis of the density", "program": "our DFT code", "known_error": "In our tests on over 100 crystals, our DFT code's and VASP's mean charges of an element differed by 0.01 e in the median, and by about 0.3 e at most, in perchlorates, where our DFT code's match a calculation with all the electrons."}, "notes": ["A Bader charge is not an oxidation state: in a salt it's usually smaller, and in an alloy it also counts how the atoms share the space.", "Our own script averages the atoms' charges, and gives any maximum of the density on a bond between two like atoms of a non-metal or metalloid to those atoms.", "The remaining notes are on the crystal's structure and ground state.", "The gap in r²SCAN is typically 20 to 30% too narrow, by our tests."], "values": {"mean_charges_e": {"Sr": 1.63, "Ca": 1.65, "Ti": 2.34, "O": -1.32}, "mean_basin_volumes_Å3": {"Sr": 15.5, "Ca": 12.4, "Ti": 6.6, "O": 12.5}}, "structure": {"cell": {"a": 7.8}, "sites": [["Sr", "1a", 0, 0, 0], ["Sr", "3c", 0, 0.5, 0.5], ["Sr", "3d", 0.5, 0, 0], ["Ca", "1b", 0.5, 0.5, 0.5], ["Ti", "8g", 0.2508, 0.2508, 0.2508], ["O", "12i", 0, 0.2508, 0.2508], ["O", "12j", 0.5, 0.2519, 0.2519]], "relaxed_in": "r²SCAN", "starting_structure": "a calculated one from the Materials Project"}, "ground_state": {"method": "r²SCAN", "program": "our DFT code", "energy_above_hull_meV_per_atom": 9, "magnetic_order": "none"}, "run_times": {"this_property": ["Our DFT code, r²SCAN single point with Bader charges (40 atoms, 5×5×5 k-mesh): 15 s on 16 vCPUs (AMD EPYC)."]}}